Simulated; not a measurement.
{"series": "Guests making the same hops into vacancies of amorphous Ru₇₂B₂₈, in which only the guest changes", "guest": "K", "host": "amorphous Ru₇₂B₂₈", "what": "One K atom on a site of Ru, hopping into a vacancy of that site's element beside it. A real glass needn't diffuse by vacancies, which can close up, above all when it's warm.", "method": "Plane-wave PAW DFT in our DFT code, in neutral cells at the host's own lattice, with a Gaussian smearing of 0.1 eV and no vibrational terms. r²SCAN relaxed the atoms to about 0.025 eV/Å, and ran climbing-image elastic bands to 0.06, at the one k-point (¼, ¼, ¼) and without the program's default test that a top has only one unstable direction. Its energies are single points with a search for lower electronic states, on a shifted 2×2×2 mesh, with a smooth cutoff centred on 510 eV, and are extrapolated to no smearing. PBEsol and RPBE have the same structures, scaled to the host's volume in that functional, with no relaxation or search of their own, so a very low barrier can come out negative. They start from r²SCAN's state, or for a foreign guest from V to Ni afresh, with a moment on it.", "search": "The learned potential PET-MAD-S 1.6 tried 24 random vacancies, each with up to three of its nearest like atoms. 24 stayed open at both ends of a hop with a barrier, and each took its easiest such hop. r²SCAN ran 12 of them for the host's own atom, and these are among those that it confirmed. So they aren't a fair sample of all its sites, and probably favour that atom over a guest. A guest starts from that atom's band. The potential also relaxed three bowed paths for it, and r²SCAN ran the lowest that went another way, if that was about as low. Other neighbours' hops, and the vacancy's way back round the guest, weren't tried.", "definitions": "The substitution energy is that of exchanging a host atom for the guest, with both elements as reservoirs. It and the binding count from any lower state to which the host relaxed once its atom was put back (host_settled_by_eV). A vacancy's formation energy is against its own element too. The binding is positive where the guest makes the vacancy cheaper to form. The barrier is the path's top over its start. The activation over the host's own atom is the guest's barrier, less that atom's on the same hop and less the binding. An element's reference is its crystal, relaxed in each functional: body-centred cubic K; hexagonal close-packed Ru. A rate is (kT/h) exp(−barrier/kT), with that prefactor assumed, for a guest that is already at the start. It ignores the hop back, and so is no rate of diffusion. Neighbours lie within 0.45 Å of the sum of the two covalent radii. Charges and volumes are Bader's, and are null where the program warned of unstable basins at or beside the guest, and for Be, whose charges proved erratic. Moments are Hirshfeld's, and in a host that is otherwise no magnet a small one on the cell alone may be an artefact. atoms_near lists those within 3.6 Å of the guest, by their x, y and z from it in Å. band is at the one k-point, and gives each image's distance of the guest from its start in Å, and its energy in eV. Of the other bands, an unfinished one was usually stopped as too high, so its top is no saddle, and one to no well ends under 0.05 eV below its top. band's_warnings are the program's own codes. estimated_change_at_a_relaxed_volume_eV comes from the pressures and the bulk modulus, and isn't included in any value.", "lab_check": "This missed its check. In 16 cases in Pd–Cu–Si and Fe–Ni–B glasses, changes between guests in the main method's mean activation over the host's own atom were set against those in measured activation energies of diffusion (as tabulated by Faupel et al., Rev. Mod. Phys., 2003). They were off by a mean of 0.92 eV, or 105% of their measured size, and 20 of the 45 over 0.3 eV had the right sign. No barrier, binding, substitution energy or vacancy's energy was checked by itself.", "known_errors": "Sites differ, and one guest's barriers in one host scatter by a median 60% of their mean. A missed path leaves a barrier too high. Twice as many bowed paths from another seed moved 48 barriers by a mean of 0.000 eV (0.0% of their mean size). Going from the one k-point to the mesh moved 1309 barriers of voids and vacancies by a mean of 0.05 eV (5% of their mean size), and a 3×3×3 mesh then moved 16 voids' barriers by a mean of 0.02 eV (1% of their mean size). VASP's r²SCAN, on the same structures, differed from 23 barriers by a mean of 0.005 eV (0.5% of their mean size). The test of a top's order left 13 voids' barriers unchanged, 12 of them in metallic glasses. Three more, in trial cells of nitrides, gave no comparison, as the repeat found a lower start. No larger cell was tried.", "the_host": {"cells": "3 periodic cells with no surface, chosen from four or five for a low energy and no strong Bragg peak, though so small a cell can be partly ordered or demixed. Learned potentials quenched them from the melt (NEP89, under 1 GPa, at about 10, 40 and 600 K/ps). The learned PET-MAD-S 1.6 annealed each briefly and kept whichever of 270 or more local disturbances, swaps of unlike atoms among them, lowered it, and r²SCAN relaxed it to about zero stress. Such a glass can still settle further, and a deposited film can be more porous, less pure or crystalline.", "atoms_in_a_cell": {"B": 30, "Ru": 78}, "in_r²SCAN_without_spin": {"density_g_cm3": 10.73, "one_cell's_rough_bulk_modulus_GPa": 310, "states_at_the_Fermi_level_per_eV_and_atom": 0.76, "mean_Bader_charges_e": {"B": -0.12, "Ru": 0.05}}}, "over_the_hops": {"on_Ru_sites": {"substitution_energy_eV": {"count": 4, "mean": {"r²SCAN": 4.65, "PBEsol": 4.8, "RPBE": 4.86}, "r²SCAN's_range": [4.32, 4.98], "r²SCAN's_standard_error": 0.15, "methods'_agreement_beyond_0.05_eV": {"on_each_member's_sign": {"agree": 4, "disagree": 0}, "on_each_pair's_order": {"agree": 5, "disagree": 0, "too_close_to_tell": 1}}}, "binding_to_the_vacancy_eV": null, "barrier_eV": null, "activation_over_the_host's_own_atom_eV": null}}, "hops": [{"hop": 1, "cell": 1, "between_sites_of": "Ru", "no_barrier": "From both sites the guest relaxed to within 1 Å of one place, so it makes no hop between them.", "no_binding": "The guest's places with and without the vacancy are 1.5 Å apart, so the difference between two sites might count as binding.", "doubts": ["At the start, the guest lies over 1 Å from its place in the hop of the host's own atom."], "substitution_energy_eV": {"r²SCAN": 4.32, "PBEsol": 4.6, "RPBE": 4.55}, "barrier_of_the_host's_own_atom_eV": {"r²SCAN": 0.53, "PBEsol": 0.41, "RPBE": 0.45}, "vacancy's_formation_energy_with_no_guest_eV": {"r²SCAN": 1.32, "PBEsol": 1.59, "RPBE": 1.26}, "in_r²SCAN": {"with_no_vacancy": {"distance_from_the_site_Å": 0.4, "neighbours": {"B": {"count": 3, "shortest_Å": 2.73, "mean_Å": 2.86}, "Ru": {"count": 14, "shortest_Å": 2.69, "mean_Å": 3.15}}, "charge_e": 0.59, "volume_Å³": 13.3, "moment_μB": 0.0}, "at_the_start": {"neighbours": {"B": {"count": 5, "shortest_Å": 2.6, "mean_Å": 2.89}, "Ru": {"count": 16, "shortest_Å": 2.79, "mean_Å": 3.28}}, "charge_e": 0.63, "volume_Å³": 13.6, "moment_μB": 0.0, "atoms_near": "B 0.59 1.92 1.65; Ru -2.32 -1.40 -0.67; B -1.26 -2.38 0.94; Ru -0.71 1.46 -2.43; Ru 1.44 -0.50 2.51; Ru -0.47 -1.46 -2.54; B 0.51 -2.53 1.47; B -1.53 2.48 -0.69; Ru 2.52 1.50 0.65; B 1.80 -1.96 -1.43; Ru 0.65 3.07 -0.16; Ru 2.41 -2.04 0.59; Ru 0.00 -3.16 -0.57; Ru -0.89 1.06 3.02; Ru -2.72 -0.44 1.92; Ru 2.15 1.74 -1.94; Ru -3.17 1.08 -0.76; Ru 1.75 -0.55 -3.08"}}}, {"hop": 2, "cell": 1, "between_sites_of": "Ru", "no_barrier": "From both sites the guest relaxed to within 1 Å of one place, so it makes no hop between them.", "no_binding": "The guest's places with and without the vacancy are 1.3 Å apart, so the difference between two sites might count as binding.", "doubts": ["At the start, the guest lies over 1 Å from its place in the hop of the host's own atom."], "substitution_energy_eV": {"r²SCAN": 4.49, "PBEsol": 4.57, "RPBE": 4.7}, "barrier_of_the_host's_own_atom_eV": {"r²SCAN": 0.56, "PBEsol": 0.57, "RPBE": 0.46}, "vacancy's_formation_energy_with_no_guest_eV": {"r²SCAN": 1.85, "PBEsol": 2.08, "RPBE": 1.79}, "in_r²SCAN": {"with_no_vacancy": {"distance_from_the_site_Å": 0.1, "neighbours": {"B": {"count": 4, "shortest_Å": 2.65, "mean_Å": 2.91}, "Ru": {"count": 13, "shortest_Å": 2.64, "mean_Å": 3.04}}, "charge_e": 0.53, "volume_Å³": 12.2, "moment_μB": 0.0}, "at_the_start": {"neighbours": {"B": {"count": 6, "shortest_Å": 2.66, "mean_Å": 2.93}, "Ru": {"count": 15, "shortest_Å": 2.8, "mean_Å": 3.31}}, "charge_e": 0.64, "volume_Å³": 14.0, "moment_μB": 0.0, "atoms_near": "B -1.75 -1.22 -1.58; B 2.54 0.71 0.73; Ru -0.66 -0.76 2.62; Ru 1.76 2.16 -0.68; Ru -0.22 0.11 -2.90; B 1.77 -1.40 1.83; B 1.77 -0.29 -2.39; B -2.26 0.39 -2.01; Ru -1.77 -2.55 0.38; Ru 1.05 2.31 1.85; Ru -3.21 -0.43 -0.21; Ru -2.33 1.37 1.80; B 1.08 -3.00 -0.71; Ru 0.57 -2.96 1.40; Ru -0.36 -2.64 -2.11; Ru -2.37 2.28 -0.91; Ru 2.77 -2.01 0.10; B -0.65 1.34 3.22; Ru -0.57 3.50 0.26"}}}, {"hop": 3, "cell": 2, "between_sites_of": "Ru", "no_barrier": "From both sites the guest relaxed to within 1 Å of one place, so it makes no hop between them.", "no_binding": "The guest's places with and without the vacancy are 1.2 Å apart, so the difference between two sites might count as binding.", "doubts": ["At the start, the guest lies over 1 Å from its place in the hop of the host's own atom."], "substitution_energy_eV": {"r²SCAN": 4.98, "PBEsol": 5.1, "RPBE": 5.22}, "barrier_of_the_host's_own_atom_eV": {"r²SCAN": 0.37, "PBEsol": 0.34, "RPBE": 0.35}, "vacancy's_formation_energy_with_no_guest_eV": {"r²SCAN": 1.36, "PBEsol": 1.6, "RPBE": 1.32}, "in_r²SCAN": {"with_no_vacancy": {"distance_from_the_site_Å": 0.1, "neighbours": {"B": {"count": 4, "shortest_Å": 2.66, "mean_Å": 2.94}, "Ru": {"count": 15, "shortest_Å": 2.71, "mean_Å": 3.1}}, "charge_e": 0.53, "volume_Å³": 11.9, "moment_μB": 0.0}, "at_the_start": {"neighbours": {"B": {"count": 4, "shortest_Å": 2.58, "mean_Å": 2.79}, "Ru": {"count": 15, "shortest_Å": 2.63, "mean_Å": 3.23}}, "charge_e": 0.59, "volume_Å³": 13.2, "moment_μB": 0.0, "atoms_near": "B -1.73 1.80 -0.65; Ru 0.05 -1.82 1.90; Ru 2.10 -1.63 0.18; B 0.57 0.79 -2.53; B -2.61 0.22 -0.76; Ru 2.52 0.96 -1.00; Ru 0.17 2.63 -1.27; Ru -2.43 0.14 1.62; B -0.30 -0.67 -3.07; Ru -1.23 2.64 1.22; Ru -1.67 0.94 -2.56; Ru -0.09 -3.20 -0.31; Ru -2.37 -2.15 0.58; Ru 1.93 -0.12 2.66; Ru 1.84 -1.01 -2.57; Ru 2.28 2.37 1.12; B -1.33 1.54 2.95"}}}, {"hop": 4, "cell": 3, "between_sites_of": "Ru", "no_barrier": "From both sites the guest relaxed to within 1 Å of one place, so it makes no hop between them.", "no_binding": "The guest's places with and without the vacancy are 2.1 Å apart, so the difference between two sites would count as binding.", "doubts": ["At the start, the guest lies over 1 Å from its place in the hop of the host's own atom."], "substitution_energy_eV": {"r²SCAN": 4.82, "PBEsol": 4.95, "RPBE": 4.97}, "barrier_of_the_host's_own_atom_eV": {"r²SCAN": 1.7, "PBEsol": 1.74, "RPBE": 1.56}, "vacancy's_formation_energy_with_no_guest_eV": {"r²SCAN": 1.11, "PBEsol": 1.45, "RPBE": 1.13}, "in_r²SCAN": {"with_no_vacancy": {"distance_from_the_site_Å": 0.7, "neighbours": {"B": {"count": 5, "shortest_Å": 2.54, "mean_Å": 2.74}, "Ru": {"count": 13, "shortest_Å": 2.72, "mean_Å": 3.13}}, "charge_e": 0.57, "volume_Å³": 12.6, "moment_μB": 0.0}, "at_the_start": {"neighbours": {"B": {"count": 5, "shortest_Å": 2.69, "mean_Å": 2.95}, "Ru": {"count": 15, "shortest_Å": 2.61, "mean_Å": 3.36}}, "charge_e": 0.65, "volume_Å³": 14.4, "moment_μB": 0.0, "atoms_near": "Ru -0.72 -1.28 2.15; B 0.85 0.81 -2.43; B -0.10 2.13 -1.83; Ru -1.54 -1.88 -1.46; Ru 1.98 1.85 -0.93; B 1.43 -1.77 1.86; Ru 1.17 2.23 1.76; Ru -1.29 0.44 -2.82; B 2.87 0.82 0.97; B -2.70 1.49 0.80; Ru 0.36 -3.23 0.70; Ru -1.28 1.20 2.84; Ru -3.09 -0.46 1.63; B 2.60 -1.01 -2.17; Ru 2.42 -2.48 -0.75; Ru 0.22 3.56 -0.28; Ru -3.42 0.43 -0.94"}}}], "run_times": ["r²SCAN relaxations and elastic bands in our DFT code, for a hop into a vacancy, 4 runs (107 atoms): 33 to 49 s each on one H200.", "searches for lower electronic states, and single points in r²SCAN, PBEsol and RPBE, in our DFT code, 4 runs (107 atoms): 2,518 to 3,201 s each on 16 vCPUs (AMD EPYC, Intel Xeon).", "a search for paths on the learned potential PET-MAD-S 1.6, 4 runs (107 atoms): 42 to 84 s each on 4 vCPUs (AMD EPYC).", "r²SCAN relaxations and elastic bands in our DFT code, for a hop into a vacancy, 4 runs (107 atoms): 17 to 35 s each on one H100.", "searches for lower electronic states, and single points in r²SCAN, PBEsol and RPBE, in our DFT code, 9 runs (107 to 108 atoms): 31 to 59 s each on one H100.", "r²SCAN relaxations in our DFT code, of a guest on the host's site, 4 runs (108 atoms): 156 to 457 s each on 8 vCPUs (AMD EPYC 9755).", "r²SCAN relaxation of an element's crystal in our DFT code, 2 runs (1 to 2 atoms): 8 to 12 s each on 8 vCPUs (AMD EPYC).", "PBEsol relaxation of an element's crystal in our DFT code, 2 runs (1 to 2 atoms): 7 to 9 s each on 8 vCPUs (AMD EPYC).", "RPBE relaxation of an element's crystal in our DFT code, 2 runs (1 to 2 atoms): 8 s each on 8 vCPUs (AMD EPYC).", "searches for lower electronic states, and single points in r²SCAN, PBEsol and RPBE, in our DFT code, 2 runs (108 atoms): 33 to 41 s each on one H200."]}